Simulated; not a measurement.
{"formula": "Y11Ta5O28", "space_group": "Pm", "property": "spin–orbit splittings at the band edges", "method": {"name": "r²SCAN with spin–orbit coupling", "program": "dft", "known_error": "In our tests on 11 semiconductors with no atom heavier than tellurium, r²SCAN's split-off energies were typically 5% under the measured ones (in Carrier and Wei, arXiv:cond-mat/0403409), while its gaps are usually too narrow, and its spin splittings have had only one test against measurement (Sakano et al., arXiv:1205.3005)."}, "notes": ["The bands, and so the gap, were made self-consistent with spin–orbit coupling, with no atom moved.", "Coordinates of k are in the reciprocal axes of the conventional cell.", "The remaining notes are on the crystal's structure and ground state.", "The gap in r²SCAN is typically 20 to 30% too narrow, by our tests."], "values": {"r²SCAN_gap_without_the_coupling_eV": 1.27, "r²SCAN_gap_with_the_coupling_eV": 1.2, "valence_top_at": "zone-boundary point k = (0.5, 0, −0.5)", "conduction_bottom_at": "near k = (0, 0.04, 0)", "valence_spin_splitting_meV": 0, "valence_spin_splitting_coefficient_α_eV_Å": "under 0.05", "conduction_spin_splitting_meV": 15, "conduction_spin_splitting_coefficient_α_eV_Å": 0.21}, "structure": {"cell": {"a": 7.394, "b": 7.376, "c": 10.431, "beta": 90.19}, "sites": [["Y", "1a", 0, 0, 0], ["Y", "1a", 0.0174, 0, 0.5163], ["Y", "1a", 0.4836, 0, 0.5114], ["Y", "1a", 0.5258, 0, 0.0007], ["Y", "1b", 0.027, 0.5, 0.9797], ["Y", "1b", 0.5172, 0.5, 0.4779], ["Y", "1b", 0.9973, 0.5, 0.4908], ["Y", "2c", 0.2364, 0.2426, 0.2493], ["Y", "2c", 0.7512, 0.2484, 0.7417], ["Ta", "1b", 0.4947, 0.5, 0.9709], ["Ta", "2c", 0.2505, 0.2763, 0.7312], ["Ta", "2c", 0.7576, 0.2517, 0.2418], ["O", "1a", 0.2478, 0, 0.3803], ["O", "1a", 0.2577, 0, 0.6757], ["O", "1a", 0.2678, 0, 0.1114], ["O", "1a", 0.7458, 0, 0.1688], ["O", "1a", 0.7597, 0, 0.8771], ["O", "1a", 0.7472, 0, 0.6119], ["O", "1b", 0.2503, 0.5, 0.3672], ["O", "1b", 0.2797, 0.5, 0.8408], ["O", "1b", 0.291, 0.5, 0.0921], ["O", "1b", 0.74, 0.5, 0.8832], ["O", "1b", 0.7522, 0.5, 0.6085], ["O", "1b", 0.7568, 0.5, 0.3126], ["O", "2c", 0.0341, 0.2641, 0.6205], ["O", "2c", 0.0592, 0.2324, 0.8656], ["O", "2c", 0.4666, 0.2455, 0.8756], ["O", "2c", 0.4649, 0.273, 0.6187], ["O", "2c", 0.5503, 0.2167, 0.3542], ["O", "2c", 0.5996, 0.3156, 0.0975], ["O", "2c", 0.9519, 0.2182, 0.3668], ["O", "2c", 0.9751, 0.2772, 0.1243]], "relaxed_in": "r²SCAN", "starting_structure": "a calculated one from the Materials Project"}, "ground_state": {"method": "r²SCAN", "program": "dft", "energy_above_hull_meV_per_atom": 30, "magnetic_order": "none"}, "notes_on_the_results": {"notes": ["Without the coupling, neither edge is a threefold level that lies clear of the other bands, so no split-off energy is given.", "Spins at the valence edge: the band's two branches lie within 1 meV of each other. Near the zone-boundary point k = (0.5, 0, −0.5) they have no splitting that is linear in k, or one with a coefficient under 0.05 eV Å. The fit gives about 0.011, which is too small to be resolved here.", "Spins at the conduction edge: the band's two branches lie 15 meV apart. The edge lies 0.036 Å⁻¹ from Γ, where time reversal makes them meet, and 3.9 meV lower than the band there. Near Γ they part by 2αk, with a linear coefficient α of 0.21 eV Å along [0 1 0], 0.06 roughly along [3 0 −1], and next to nothing at right angles to both. The spins keep mostly to one axis, along [1 0 0]. Their component along it makes up 97% of their squared length, with each direction of k weighted by its splitting squared. But the spin–orbit field that splits the branches keeps less to one axis than the spins do, since they follow it more fully along some axes than along others. The field's share, which is the largest α² over the sum of α² along α's three principal axes, is 92%, and counts as the overall share. Rashba's pattern makes up 35% of the spins' squared length, with the same weights.", "The remaining notes are on the crystal's structure and ground state.", "Another structure of this formula, one from the Materials Project in space group P1, lies 9 meV per atom below the crystal."]}, "run_times": {"this_property": ["r²SCAN+SOC single point with band energies (44 atoms, 18 k-points, with a search for the band edges over many further k-points): 4.5 min on 16 vCPUs (AMD EPYC)."]}}